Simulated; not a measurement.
{"formula": "BaBiO3", "space_group": "C2/m", "property": "relaxed structure and formation energy", "method": {"name": "r²SCAN", "program": "dft", "known_error": "On oxides and halides in our tests, it missed measured formation enthalpies by 0.07 eV per atom and volumes by 1% on average. Its competing phases and elements may have used any of our builds. Put on one zero, their energies agreed within 0.13 meV per atom in nine of ten, but about one magnetic run in fifty ended in another state."}, "notes": ["The values with spin–orbit coupling rest on a further run, with no atom moved. All the others leave it out. In our tests on four compounds of Pb, formation energies lay 0.12 eV per atom below measured enthalpies on average without the coupling, and 0.03 below with it.", "The hull is built from a list of measured and predicted phases of these elements, in the same method. Most of those were relaxed by a learned potential and then loosely by DFT, which in a few left the potential's cell as it was.", "Without spin–orbit coupling, which lowers free atoms of Tl, Pb, Bi and Po, the cohesive energy is too high.", "The states at the Fermi level are averaged over about 0.1 eV.", "A label such as Ba1 counts that element's sites, in the structure's order.", "A crystal with this formula and space group has been made, but this one began from another, predicted structure, and needn't have the same arrangement of atoms.", "The formation energy is relative to bcc Ba, rhombohedral Bi and O₂ molecules."], "caution": "Some of these results are doubtful; see the notes after them.", "values": {"formation_energy_eV_per_atom": -1.95, "energy_above_hull_meV_per_atom": 45, "cohesive_energy_eV_per_atom": 4.52, "band_gap_eV": 0.0, "states_at_fermi_level_per_eV_per_atom": 0.14, "unenhanced_sommerfeld_coefficient_mJ_per_K2_per_mol_of_atoms": 0.34, "density_g_per_cm3": 7.72, "volume_Å3_per_atom": 16.97, "magnetic_order": "none", "formation_energy_with_spin_orbit_eV_per_atom": -1.862, "band_gap_with_spin_orbit_eV": 0.0, "states_at_fermi_level_with_spin_orbit_per_eV_per_atom": 0.14, "dimensions_of_bonding": 3, "is_polar": false, "nearest_neighbours_Å": {"Bi–O": 2.06, "Ba–O": 2.6}, "neighbours": {"Ba1": "8 O at 2.60 to 3.22 Å [2 more O at 3.49 Å]", "Ba2": "12 O at 2.83 to 3.10 Å [BaO₁₂ cuboctahedron]", "Bi1": "6 O at 2.06 to 2.18 Å [BiO₆ octahedron, angles 82 to 97°]", "Bi2": "5 O (4 at 2.07 to 2.20 and 1 at 2.65 Å)", "O1, O2 and O7": "2 Bi at 2.15 to 2.18 Å (174 to 180° apart) and 4 Ba at 3.01 to 3.22 Å", "O3": "2 Bi at 2.14 Å (153° apart) and 2 Ba at 2.83 Å", "O4": "2 Bi at 2.06 and 2.65 Å (174° apart) and 4 Ba (2 at 2.92 and 2 at 3.07 Å)", "O5": "1 Bi at 2.07 Å and 3 Ba (1 at 2.60 and 2 at 2.67 Å)", "O6": "2 Bi at 2.20 Å (164° apart) and 3 Ba (1 at 2.91, 1 at 2.92 and 1 at 3.18 Å)"}, "shortest_distances_of_other_pairs_Å": {"Ba–Bi": 3.7, "Bi–Bi": 3.99}, "lowest_mixture_of_other_formulas": [{"formula": "Ba13Bi11O36", "space_group": "P-1", "share_of_atoms": 0.923, "formation_energy_eV_per_atom": -2.031, "structure_is_from": "the Materials Project"}, {"formula": "Bi2O3", "space_group": "P2_1/c", "share_of_atoms": 0.077, "formation_energy_eV_per_atom": -1.284, "structure_is_from": "the Materials Project"}], "energy_above_that_mixture_meV_per_atom": 24}, "measured": ["Measured on BaBiO3 (orthorhombic): density 7.88 g/cm³.", "Measured on BaBiO3 (R-3): volume 16.58 Å³/atom (diffraction).", "Measured on BaBiO3 (R-3): volume 16.52 Å³/atom (diffraction)."], "structure": {"cell": {"a": 26.135, "b": 4.363, "c": 6.095, "beta": 102.37}, "sites": [["Ba", "4i", 0.3193, 0, 0.0314], ["Ba", "4i", 0.4378, 0, 0.6929], ["Bi", "4i", 0.0598, 0, 0.8033], ["Bi", "4i", 0.1853, 0, 0.4838], ["O", "2a", 0, 0, 0], ["O", "2c", 0, 0, 0.5], ["O", "4i", 0.1101, 0, 0.5689], ["O", "4i", 0.1179, 0, 0.0906], ["O", "4i", 0.2217, 0, 0.82], ["O", "4i", 0.3241, 0, 0.5575], ["O", "4i", 0.4444, 0, 0.2055]], "relaxed_in": "r²SCAN", "before_relaxation": {"source": "a calculated one from the Open Quantum Materials Database", "space_group": "C2/m", "cell": {"a": 25.764, "b": 4.38, "c": 6.055, "beta": 102.04}, "sites": [["Ba", "4i", 0.3196, 0, 0.0505], ["Ba", "4i", 0.4374, 0, 0.695], ["Bi", "4i", 0.0611, 0, 0.8028], ["Bi", "4i", 0.1881, 0, 0.4693], ["O", "2a", 0, 0, 0], ["O", "2c", 0, 0, 0.5], ["O", "4i", 0.1114, 0, 0.5619], ["O", "4i", 0.121, 0, 0.0941], ["O", "4i", 0.2242, 0, 0.8127], ["O", "4i", 0.3222, 0, 0.5616], ["O", "4i", 0.4429, 0, 0.2029]]}}, "notes_on_the_results": {"notes": ["DFT reaches this structure both by itself and after a learned potential has taken the relaxation's first steps. No distortion of lower symmetry was looked for, except any that an order of spins or orbitals brings, so the crystal may be unstable against one.", "Through its 8 O, Ba1 shares a face with 1 Ba, edges with 5 Ba and 6 Bi, and corners with 5 Ba and 1 Bi. Through its 12 O, Ba2 shares faces with 5 Ba and 8 Bi, an edge with 1 Ba, and corners with 9 Ba. Through its 6 O, Bi1 shares faces with 6 Ba, edges with 2 Ba, and corners with 6 Bi (Bi–O–Bi 153 to 180°). Through its 5 O, Bi2 shares faces with 2 Ba, edges with 4 Ba, and corners with 1 Ba and 4 Bi (Bi–O–Bi 153 to 174°).", "The crystal lies 45 meV per atom above another structure of this formula, a measured one (COD 2100570) in space group C2/m too but with its atoms arranged differently. That structure has a formation energy of −1.995 eV per atom and 16.6 Å³ per atom, and is listed with 10 atoms in its primitive cell. On its own mesh of k-points, that structure's gap is 0.3 eV in r²SCAN (a full calculation, which looks between those k-points, may find it up to 1 eV narrower, or closed).", "No moments survive from a start with parallel spins.", "Its electrons could fill whole bands, but these overlap the next by at least 0.98 eV.", "By the formula's charges, its Bi has a partly filled s shell, so in the real crystal those ions may split into two valences and open a gap. In our tests BaBiO₃, SrBiO₃ and BiO₂ were metals with one Bi site, but had gaps in lower forms with two."]}, "run_times": {"relaxation_and_ground_state": ["The learned potential PET-MAD, first guess at the structure, which DFT may not use (20 atoms): 20 s on 4 vCPUs (Intel Xeon).", "r²SCAN single point, 3 runs (20 atoms): from 15 s (60 k-points, light settings) to 24 s (36 k-points, spin-polarised) on 4 vCPUs (AMD EPYC), summing to 60 s.", "r²SCAN single point, 2 runs (20 atoms): 9 s (60 k-points, spin-polarised, light settings) and 19 s (288 k-points) on 16 vCPUs (AMD EPYC).", "r²SCAN relaxation, 2 runs (20 atoms, 7 steps): 15 s (48 k-points) and 18 s (120 k-points) on 16 vCPUs (AMD EPYC).", "r²SCAN single point with band energies (20 atoms, 150 k-points, bands at 203 k-points): 36 s on 16 vCPUs (AMD EPYC).", "r²SCAN single point with density of states (20 atoms, 60 k-points, 480-point k-mesh for the density of states): 21 s on 16 vCPUs (AMD EPYC).", "r²SCAN+SOC single point with density of states (20 atoms, 60 k-points, 480-point k-mesh for the density of states): 55 s on 16 vCPUs (AMD EPYC).", "Together these used 51 vCPU-minutes."]}}